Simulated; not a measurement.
{"formula": "Ba5P2OS", "space_group": "Cmc2_1", "property": "large polarons", "method": {"name": "r²SCAN+rVV10, by Fröhlich's model and Feynman's solution of it, from the band masses, the Born charges and the vibrations at Γ, with the response to a field in r²SCAN", "program": "dft", "known_error": "In our tests on six simple semiconductors and halides, the electrons' coupling lay within 20% of the value that follows from measurements in five (listed by Devreese, arXiv:cond-mat/0004497) and was half of it in CuCl (whose measured phonon we took from memory), and holes, edges of d or f bands and compounds of Pb, Bi or Po weren't tested."}, "notes": ["Masses are in electron masses, at the polar phonons' energy from each band edge, and α is the Fröhlich coupling. The model leaves out short-range forces, which can trap a carrier whatever its α.", "Here k is in the reciprocal vectors of the cell that is given."], "caution": "Some of these results are doubtful; see the notes after them.", "values": {"electron_frohlich_coupling": 1.6, "electron_polaron_binding_meV": 44, "electron_polaron_mass_m_e": 0.5, "hole_frohlich_coupling": 1.82, "hole_polaron_binding_meV": 50, "hole_polaron_mass_m_e": 0.65, "mean_longitudinal_polar_phonon_meV": 27}, "structure": {"cell": {"a": 4.618, "b": 18.741, "c": 12.985}, "sites": [["Ba", "4a", 0, 0.0063, 0], ["Ba", "4a", 0, 0.1347, 0.2245], ["Ba", "4a", 0, 0.1723, 0.5819], ["Ba", "4a", 0, 0.2116, 0.9023], ["Ba", "4a", 0, 0.4626, 0.2554], ["P", "4a", 0, 0.3711, 0.5361], ["P", "4a", 0, 0.3881, 0.9124], ["O", "4a", 0, 0.041, 0.6771], ["S", "4a", 0, 0.2964, 0.2358]], "relaxed_in": "r²SCAN+rVV10", "starting_structure": "a calculated one from the Alexandria database"}, "ground_state": {"method": "r²SCAN+rVV10", "program": "dft", "energy_above_hull_meV_per_atom": 49, "magnetic_order": "none"}, "notes_on_the_results": {"notes": ["ε∞ is 6.64 and ε₀ is 23.1, and 1/ε∞ − 1/ε₀, as a mean over directions, is 0.107. The longitudinal polar modes that screen most lie between 20 and 43 meV.", "Electrons, at the zone-boundary point k = (0, 1, 0): the conductivity mass is 0.35, and α uses ⟨√m⟩² = 0.41. Summed over the polar modes, α is 1.60, and with a mean phonon of 27 meV the length √(ħ/2mω) is 18.6 Å. The polaron is bound by 44.3 meV, and its mass is 0.50. With the band's anisotropy, the coupling is taken to add to the polaron's mass as α = 1.86 would in a round band. By direction and band, the masses run from about 0.22 to 1.6 or more, so one mass stands for them only roughly.", "Holes, at the zone-boundary point k = (0, 1, 0): the conductivity mass is 0.42, and α uses ⟨√m⟩² = 0.51. Summed over the polar modes, α is 1.82, and with a mean phonon of 27 meV the length √(ħ/2mω) is 16.6 Å. The polaron is bound by 50.0 meV, and its mass is 0.65. With the band's anisotropy, the coupling is taken to add to the polaron's mass as α = 2.20 would in a round band. By direction and band, the masses run from about 0.20 to 1.2 or more, so one mass stands for them only roughly.", "With so narrow a calculated gap, ε∞ and a light band's mass can be far off, and the polarons' values with them.", "The remaining notes are on the crystal's structure and ground state.", "At its size, the gap in r²SCAN+rVV10 is typically 20 to 40% too narrow, by our tests, and can be under half the real one."]}, "run_times": {"this_property": ["r²SCAN+rVV10 finite-difference Γ-point phonons with their ground state, 2 runs (18 atoms): 8.4 min (180 k-points) and 10 min (81 k-points) on 16 vCPUs.", "r²SCAN DFPT permittivity and Born charges with their ground state (18 atoms, 81 k-points, 192-point k-mesh for the density and further k-points of its own for the field's response): 5.9 min on 16 vCPUs (Intel Xeon).", "r²SCAN+rVV10 single point with band energies (18 atoms, 80 k-points, bands at 56 k-points): 31 s on 16 vCPUs (Intel Xeon).", "Together these used 6.7 vCPU-hours."]}}